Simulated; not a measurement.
{"formula": "Cu2FeF6", "space_group": "P2_1/c", "property": "effective masses", "method": {"name": "r²SCAN+U without spin–orbit coupling or phonons, as the bare bands' conductivity masses, averaged over each edge's carriers at 300 K", "program": "The DFT code and BoltzTraP2 26.3.1"}, "notes": ["A carrier's mass is the harmonic mean over directions.", "The distance to the next band is the least at one k-point, among the states within 0.1 eV of the edge.", "The moments are held in their order, which a real crystal may have lost at 300 K. Another order, even of nearly the same energy, can halve or double a heavy mass.", "Values are capped at 50 mₑ. A heavier mass is only rough, and the interpolation's noise can make it far too light.", "The magnetic cell is 4 times as large as the crystal's primitive cell. That folds the bands, so the next band can be the same one, brought from another wavevector.", "These masses can depend strongly on the U, and with the same U two codes differed by a quarter in one of our tests. Real carriers in such a crystal may hop as small polarons, which are left out.", "The remaining notes are on the crystal's structure and ground state.", "r²SCAN+U can choose the wrong magnetic order, or give one to a crystal that really has none.", "With a U, an order of the d orbitals can distort a crystal far more than it really does."], "caution": "Some of these results are doubtful; see the notes after them.", "structure": {"cell": {"a": 5.726, "b": 4.566, "c": 10.133, "beta": 123.42}, "sites": [["Cu", "4e", 0.3225, 0.0026, 0.8209], ["Fe", "2a", 0, 0, 0], ["F", "4e", 0.0245, 0.7425, 0.1657], ["F", "4e", 0.318, 0.2483, 0.1711], ["F", "4e", 0.3373, 0.6898, 0.4992]], "relaxed_in": "r²SCAN+U (U = 2.5 eV on Fe)", "starting_structure": "a calculated one from the Alexandria database"}, "values": {"electron_mass_mₑ": 37, "electron_masses_by_direction_mₑ": {"along b": 19, "at 22° from the normal to the bc plane": 36, "at 2° from [10−1]": "over 50"}, "electron_density_of_states_mass_mₑ": 14, "effective_density_of_conduction_states_at_300_K_per_cm3": 1.4e+21, "distance_to_the_next_conduction_band_of_its_spin_eV": 0.0, "hole_mass_mₑ": 11, "hole_masses_by_direction_mₑ": {"at 22° from the normal to the bc plane": 4.6, "along b": 19, "at 2° from [10−1]": "over 50"}, "hole_density_of_states_mass_mₑ": 9.4, "effective_density_of_valence_states_at_300_K_per_cm3": 7.3e+20, "distance_to_the_next_valence_band_of_its_spin_eV": 0.0}, "ground_state": {"method": "r²SCAN+U", "program": "dft", "energy_above_hull_meV_per_atom": 60, "magnetic_order": "antiferromagnetic", "kind_of_order_is_decided_in_this_method": false}, "notes_on_the_results": {"notes": ["Electrons: 18.9 mₑ along b, 35.9 at 22° from the normal to the bc plane and over 6600 at 2° from [10−1], with a harmonic mean of 37.1. Their density-of-states mass, with all bands and valleys, is 14.4 mₑ. At the edge's own wavevector, the next band of its spin lies 0.02 eV higher. Among the states within 0.1 eV of the edge, that vertical distance falls to zero.", "Holes: 4.56 mₑ at 22° from the normal to the bc plane, 19.0 along b and over 3000 at 2° from [10−1], with a harmonic mean of 11.0. Their density-of-states mass, with all bands and valleys, is 9.42 mₑ. Two bands of one spin meet at the edge, to within 5 meV.", "The gap of these bands, 0.31 eV, is well under HSE06's, 1.48, but HSE06 can overstate the gaps of such compounds, so either may be the nearer.", "The real crystal may be a metal, without these band edges.", "The remaining notes are on the crystal's structure and ground state.", "The crystal's relaxation began in space group Pnnm with 18 atoms in the primitive cell, and didn't keep that symmetry.", "The magnetic order is undecided, since the lowest states are too close to rank with confidence.", "The gap depends on the order: in r²SCAN+U and on the same k-points, another state, with a net moment of 6.0 μB per formula unit, has a gap that is 0.07 eV narrower.", "The crystal has moments on Cu, which has no U, and in our tests on such compounds the gap in r²SCAN+U was typically a third of HSE06's."], "on_the_method": {"known_error": "We have no test on magnets or on bands as narrow as its electrons' and holes', whose masses depend strongly on the functional and the U, and whose real carriers often hop as small polarons."}}, "run_times": {"this_property": ["r²SCAN+U single point with band energies, 8 runs (72 atoms, 64 k-points, spin-polarised): from 1.9 min (bands at 14 k-points) to 7.4 min (bands at 160 k-points) on 16 vCPUs (AMD EPYC), summing to 40 min.", "BoltzTraP2, band interpolation and Boltzmann transport (72 atoms, 24 bands, 116 irreducible k-points): 4 s on 4 vCPUs (Intel Xeon).", "Together these used 11 vCPU-hours."]}}